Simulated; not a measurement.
{"formula": "Cs2CeFe2O6", "space_group": "R-3m", "property": "band gap", "method": {"name": "HSE06, without phonons or spin–orbit coupling", "program": "dft", "known_error": "In our tests on 44 magnetic insulators of 3d metals, HSE06 missed the measured gap, mostly an edge of absorption, by 0.7 eV on average, and was usually too wide."}, "notes": ["Whether the gap is direct is judged in the zone of the magnetic cell, which is twice as large as the crystal's primitive cell and folds its bands.", "Excitations within a partly filled d shell can absorb light far below this gap.", "The remaining notes are on the crystal's structure and ground state.", "r²SCAN+U can choose the wrong magnetic order, or give one to a crystal that really has none."], "values": {"band_gap_eV": 2.67, "gap_type": "indirect", "least_direct_gap_eV": 2.71, "sizes_of_the_largest_moments_within_atomic_spheres_μB": {"Fe": 3.61, "O": 0.2}}, "structure": {"cell": {"a": 6.244, "c": 19.031}, "sites": [["Cs", "6c", 0, 0, 0.2098], ["Ce", "3a", 0, 0, 0], ["Fe", "6c", 0, 0, 0.4028], ["O", "18h", 0.1667, 0.8333, 0.5952]], "relaxed_in": "r²SCAN+U (U = 1 eV on Ce and 2.5 eV on Fe)", "starting_structure": "a calculated one from the Alexandria database"}, "ground_state": {"method": "r²SCAN+U", "program": "dft", "energy_above_hull_meV_per_atom": 253, "band_gap_eV": 1.65, "magnetic_order": "antiferromagnetic"}, "run_times": {"this_property": ["HSE06 single point with band energies (22 atoms, 24 k-points, bands at 6 k-points, spin-polarised): 19 min on 16 vCPUs (Intel Xeon)."]}}